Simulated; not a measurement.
{"formula": "BaRhAgSb2", "space_group": "P4/nmm", "property": "Mössbauer parameters", "of": {"nucleus": "121Sb"}, "method": {"name": "r²SCAN+rVV10", "program": "dft", "known_error": "In our tests its isomer shifts missed 16 measured ones by 0.5 mm/s on average, and its quadrupole couplings missed 83 measured ones of various elements, three of them Sb's, by 10% in the median."}, "notes": ["The parameters are for atoms at rest. Velocities are for the γ ray of 37.13 keV. The coupling is eQVzz, for the ground level's tabulated quadrupole moment Q of −543 mb (Stone, IAEA, INDC(NDS)-0833, 2021). A site's number counts its element's sites in the structure's order.", "The isomer shift is against InSb, from the density at the nucleus by a straight line that is fitted to the measured shifts of 16 sites. In our tests that line put InSb itself at +0.47 mm/s, and not at zero. How well it ranks similar crystals hasn't been tested.", "Spin–orbit coupling is left out, which can move the gradients at and beside Sb. In our tests it moved some heavy elements' by next to nothing, and Bi's in Bi₂Se₃ by over half."], "values": {"sites": {"Sb1": {"isomer_shift_mm_per_s": 0.94, "quadrupole_coupling_mm_per_s": 6.75, "Vzz_1e21_V_per_m2": -15.4, "asymmetry": 0, "Vzz_axis": "along c"}, "Sb2": {"isomer_shift_mm_per_s": 0.79, "quadrupole_coupling_mm_per_s": -2.13, "Vzz_1e21_V_per_m2": 4.85, "asymmetry": 0, "Vzz_axis": "along c (towards a neighbouring Rh)"}}, "mean_isomer_shift_mm_per_s": 0.87}, "structure": {"origin_choice": 2, "cell": {"a": 4.751, "c": 10.886}, "sites": [["Ba", "2c", 0.25, 0.25, 0.2513], ["Rh", "2c", 0.25, 0.25, 0.6077], ["Ag", "2a", 0.75, 0.25, 0], ["Sb", "2b", 0.75, 0.25, 0.5], ["Sb", "2c", 0.25, 0.25, 0.8503]], "relaxed_in": "r²SCAN+rVV10", "starting_structure": "a calculated one from the Open Quantum Materials Database"}, "ground_state": {"method": "r²SCAN+rVV10", "program": "dft", "energy_above_hull_meV_per_atom": 23, "magnetic_order": "none"}, "notes_on_the_results": {"notes": ["By Löwdin's projections, Sb1's valence shell holds 1.54 s and 3.29 p electrons, of which the p orbital along the axis of Vzz holds 1.22 electrons, and the two across it 1.03 each on average; Sb2's valence shell holds 1.59 s and 3.80 p electrons, of which the p orbital along the axis of Vzz holds 1.22 electrons, and the two across it 1.29 each on average. These counts move charge from anions to cations, so they compare only between sites with like neighbours, and to about 0.03 electron. In our tests an imbalance of under 0.2 electron followed the gradient poorly. In a few test crystals an s electron was worth about −19 mm/s of shift, and a p electron +1."]}, "run_times": {"this_property": ["r²SCAN+rVV10 single point with electric field gradients, 2 runs (10 atoms): 12 s (768 k-points) and 20 s (1,620 k-points) on 16 vCPUs (AMD EPYC).", "r²SCAN+rVV10 single point (10 atoms, 384 k-points): 39 s on 4 vCPUs (AMD EPYC).", "Together these used 11 vCPU-minutes."]}}